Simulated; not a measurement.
{"formula": "Bi5Ir2O12", "space_group": "C2/m", "property": "phonon spectrum", "method": {"name": "harmonic phonons by finite displacements in r²SCAN", "program": "Our DFT code for the forces and phonopy 4.13 for the interpolation, with our own scripts for the force constants and sums", "known_error": "In our tests of r²SCAN, 11 of 136 crystals with a measured structure had an imaginary mode, and in 7 crystals whose lowest mode was at 20i to 73i cm⁻¹, VASP's lay within 9 cm⁻¹ of it."}, "notes": ["The force constants are from frozen waves at 8 distinct wavevectors, on a superlattice that is at least 12 Å across.", "Its magnetic state has less symmetry than its space group, as has any distortion that comes with it, which can split modes, and where it makes two kinds of one named point, the softer is listed.", "The electrons are smeared by 0.15 eV, which weakens any anomaly that comes from the Fermi surface.", "The zone's boundary is listed only where a wave doubles the cell.", "The k-points can move a metal's low modes far: in our tests a denser mesh raised one by half in one metal, and made a large imaginary one real in another.", "The spectrum is that of this magnetic state, and weak moments that the real metal lacks could hide an instability.", "The dispersion's lines are in the reciprocal axes of the conventional cell, and run from Γ up to the wave that doubles the primitive cell. A point with * is interpolated, which is least sure for the lowest branches, and can make a real mode imaginary. The moments make some equivalent directions unlike. Each line is only one of those, and its indices don't say which.", "A negative frequency is an imaginary one.", "Wavevectors q are in the reciprocal axes of the conventional cell.", "The vibrations are calculated without spin–orbit coupling, which can shift them with such heavy atoms.", "The remaining notes are on the crystal's structure and ground state.", "Without a U, r²SCAN can turn an insulating oxide or halide with moments into a metal.", "r²SCAN can give a metal moments that are too large, or that the real one lacks, and can choose the wrong order."], "caution": "Some of these results are doubtful; see the notes after them.", "values": {"has_imaginary_modes": true, "most_imaginary_frequency_cm-1": -73, "most_imaginary_at": "q = (1/2, 1/2, 1/2)", "highest_frequency_cm-1": 623, "optical_frequencies_at_gamma_cm-1": [-56, 43, 50, 52, 62, 77, 77, 87, 97, 101, 106, 116, 117, 134, 137, 141, 149, 162, 181, 187, 194, 210, 221, 237, 237, 249, 266, 271, 275, 288, 301, 303, 342, 350, 362, 368, 379, 380, 383, 418, 433, 461, 476, 479, 508, 511, 513, 532, 536, 536, 543, 591, 600, 623], "frequencies_at_zone_boundary_cm-1": {"q = (1/2, 1/2, 1/2)": [-73, -44, 55, 58, 62, 67, 69, 72, 80, 81, 93, 102, 109, 117, 120, 125, 127, 131, 132, 162, 171, 176, 183, 201, 203, 227, 233, 237, 250, 264, 268, 294, 296, 304, 330, 330, 341, 342, 361, 370, 397, 415, 425, 433, 447, 467, 481, 483, 490, 535, 536, 536, 556, 568, 570, 583, 616], "q = (1, 0, 1/2)": [-49, 25, 45, 53, 57, 61, 67, 73, 77, 80, 82, 104, 105, 107, 114, 126, 129, 134, 144, 146, 159, 161, 174, 181, 185, 213, 224, 253, 260, 266, 274, 289, 291, 292, 301, 344, 352, 355, 373, 376, 399, 408, 424, 441, 460, 476, 478, 509, 511, 519, 520, 524, 546, 565, 574, 595, 607], "q = (0, 0, 1/2)": [-46, 41, 44, 44, 47, 52, 62, 66, 68, 70, 81, 90, 92, 102, 112, 136, 137, 143, 147, 164, 168, 171, 175, 191, 201, 207, 234, 242, 255, 268, 276, 287, 304, 310, 313, 340, 345, 349, 357, 377, 389, 396, 415, 455, 464, 474, 478, 502, 509, 520, 531, 533, 535, 537, 588, 605, 609], "q = (1/2, 1/2, 0)": [-37, 12, 47, 50, 56, 60, 63, 69, 73, 79, 84, 87, 102, 113, 116, 119, 128, 139, 143, 146, 163, 175, 187, 196, 197, 200, 238, 248, 253, 271, 273, 278, 297, 319, 321, 324, 337, 361, 362, 364, 397, 412, 422, 432, 440, 451, 478, 483, 512, 520, 534, 538, 546, 576, 583, 605, 612], "q = (1, 0, 0)": [-36, 26, 39, 44, 46, 59, 62, 70, 70, 72, 81, 82, 97, 108, 110, 110, 134, 150, 159, 165, 168, 169, 177, 180, 183, 187, 227, 230, 247, 272, 273, 295, 296, 307, 321, 334, 340, 348, 366, 378, 404, 409, 421, 422, 454, 476, 476, 510, 519, 520, 520, 528, 545, 561, 598, 600, 603]}, "dispersion_cm-1": {"(ζ, 0, 0)": {"ζ = 0": [-56, 0, 0, 0, 43, 50, 51, 62, 77, 77, 87, 97, 101, 106, 116, 117, 134, 137, 141, 149, 162, 181, 187, 194, 210, 221, 237, 237, 249, 266, 271, 275, 288, 301, 303, 342, 350, 362, 368, 379, 380, 383, 418, 433, 461, 476, 479, 508, 511, 513, 532, 536, 536, 543, 591, 600, 623], "ζ = 1/2*": [-45, 18, 27, 39, 46, 47, 60, 68, 74, 79, 85, 86, 91, 105, 112, 112, 141, 147, 149, 155, 164, 167, 175, 194, 202, 206, 216, 236, 263, 268, 281, 282, 289, 303, 305, 341, 343, 356, 370, 381, 388, 391, 421, 434, 449, 478, 480, 509, 515, 518, 526, 532, 541, 550, 593, 602, 615], "ζ = 1": [-36, 26, 39, 44, 46, 59, 62, 70, 70, 72, 81, 82, 97, 108, 110, 110, 134, 150, 159, 165, 168, 169, 177, 180, 183, 187, 227, 230, 247, 272, 273, 295, 296, 307, 321, 334, 340, 348, 366, 378, 404, 409, 421, 422, 454, 476, 476, 510, 519, 520, 520, 528, 545, 561, 598, 600, 603]}, "(0, ζ, 0)": {"ζ = 0": [-56, 0, 0, 0, 43, 50, 51, 62, 77, 77, 87, 97, 101, 106, 116, 117, 134, 137, 141, 149, 162, 181, 187, 194, 210, 221, 237, 237, 249, 266, 271, 275, 288, 301, 303, 342, 350, 362, 368, 379, 380, 383, 418, 433, 461, 476, 479, 508, 511, 513, 532, 536, 536, 543, 591, 600, 623], "ζ = 1/2*": [-20, 25, 39, 54, 59, 60, 62, 68, 73, 76, 81, 96, 97, 104, 119, 127, 128, 137, 138, 155, 159, 181, 192, 192, 199, 203, 217, 248, 263, 267, 274, 277, 297, 320, 322, 327, 335, 354, 362, 380, 383, 409, 430, 433, 439, 448, 478, 482, 513, 522, 529, 540, 553, 571, 584, 605, 614], "ζ = 1": [-36, 26, 39, 44, 46, 59, 62, 70, 70, 72, 81, 82, 97, 108, 110, 110, 134, 150, 159, 165, 168, 169, 177, 180, 183, 187, 227, 230, 247, 272, 273, 295, 296, 307, 321, 334, 340, 348, 366, 378, 404, 409, 421, 422, 454, 476, 476, 510, 519, 520, 520, 528, 545, 561, 598, 600, 603]}, "(0, 0, ζ)": {"ζ = 0": [-56, 0, 0, 0, 43, 50, 51, 62, 77, 77, 87, 97, 101, 106, 116, 117, 134, 137, 141, 149, 162, 181, 187, 194, 210, 221, 237, 237, 249, 266, 271, 275, 288, 301, 303, 342, 350, 362, 368, 379, 380, 383, 418, 433, 461, 476, 479, 508, 511, 513, 532, 536, 536, 543, 591, 600, 623], "ζ = 1/4*": [-52, 24, 24, 40, 45, 57, 57, 64, 71, 73, 86, 91, 97, 104, 110, 123, 135, 141, 155, 157, 158, 176, 187, 189, 203, 216, 236, 245, 250, 260, 279, 283, 295, 302, 307, 340, 347, 357, 361, 378, 387, 390, 416, 444, 461, 474, 478, 505, 509, 519, 531, 534, 537, 542, 587, 603, 617], "ζ = 1/2": [-46, 41, 44, 44, 47, 52, 62, 66, 68, 70, 81, 90, 92, 102, 112, 136, 137, 143, 147, 164, 168, 171, 175, 191, 201, 207, 234, 242, 255, 268, 276, 287, 304, 310, 313, 340, 345, 349, 357, 377, 389, 396, 415, 455, 464, 474, 478, 502, 509, 520, 531, 533, 535, 537, 588, 605, 609]}}, "density_of_states": {"bin_width_cm-1": 40, "percent_of_modes": [2, 13, 10, 9, 7, 6, 6, 6, 6, 5, 5, 4, 5, 7, 4, 3], "percent_imaginary": 2.5}, "mean_frequency_cm-1": null, "zero_point_energy_meV_per_atom": null, "vibrational_entropy_J_per_K_mol_atoms": null, "isochoric_heat_capacity_J_per_K_mol_atoms": null}, "structure": {"cell": {"a": 12.684, "b": 6.152, "c": 7.361, "beta": 106.81}, "sites": [["Bi", "2a", 0, 0, 0], ["Bi", "4i", 0.3014, 0, 0.1448], ["Bi", "4i", 0.3042, 0, 0.6654], ["Ir", "4h", 0, 0.2477, 0.5], ["O", "4i", 0.0021, 0, 0.3296], ["O", "4i", 0.4967, 0, 0.675], ["O", "8j", 0.1533, 0.2459, 0.0842], ["O", "8j", 0.1617, 0.2646, 0.5853]], "relaxed_in": "r²SCAN", "starting_structure": "a calculated one from the Alexandria database"}, "ground_state": {"method": "r²SCAN", "program": "our DFT code", "energy_above_hull_meV_per_atom": 47, "magnetic_order": "antiferromagnetic"}, "notes_on_the_results": {"notes": ["The imaginary modes weren't calculated again with more k-points, although too few can make one where the bands are steep.", "There are imaginary modes at 8 of the 8 wavevectors that were calculated. The lowest calculated mode is 73i cm⁻¹ at q = (1/2, 1/2, 1/2). It has 63% of its kinetic energy on O and 32% on Bi. O moves furthest. So in r²SCAN the crystal would distort at 0 K, but that functional can invent such a mode in a magnetic metal. In our test it gave a stable ferromagnet (hcp Co) a mode of about 250i cm⁻¹ in two codes, where PBEsol has a real one at 266 cm⁻¹.", "The sums over the modes don't count as values, since they need every mode to be real. With every imaginary mode, which is 2.5% of all, taken as a real one of the same size, the sums over the zone give a mean frequency of 275 cm⁻¹, a zero-point energy of 51.1 meV per atom, and at 298 K an entropy of 27.2 and a heat capacity of 20.8 J/(K·mol of atoms).", "It's calculated as a metal, without LO–TO splitting, so if the real crystal has a gap, the top of each band of modes may be too low.", "The forces are those of its calculated antiferromagnetic order at 0 K.", "The remaining notes are on the crystal's structure and ground state.", "Spin–orbit coupling takes the ground state's density of states at the Fermi level from 0.24 to 0.31 per eV per atom.", "The moments vanish in a run with spin–orbit coupling, so the magnetic order that is given may exist only without it."]}, "run_times": {"this_property": ["Our DFT code, r²SCAN single point, 271 runs (spin-polarised): from 71 s (38 atoms, 96 k-points) to 11 min (76 atoms, 48 k-points) on 16 vCPUs, summing to 18 h.", "phonopy, phonon spectrum and thermal properties from given force constants (19 atoms): 3 s on 4 vCPUs (AMD EPYC).", "phonopy, phonon density of states from given force constants (19 atoms): 2 s on 4 vCPUs (AMD EPYC).", "phonopy, phonon dispersion from given force constants (19 atoms): 1 s on 4 vCPUs (AMD EPYC).", "Together these used 290 vCPU-hours."]}}